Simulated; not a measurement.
{"formula": "YNiBi", "space_group": "P6_3mc", "property": "Bader charges", "method": {"name": "r²SCAN, with Bader's analysis of the density", "program": "our DFT code", "known_error": "In our tests on over 100 crystals, our DFT code's and VASP's mean charges of an element differed by 0.01 e in the median, and by about 0.3 e at most, in perchlorates, where our DFT code's match a calculation with all the electrons."}, "notes": ["A Bader charge is not an oxidation state: in a salt it's usually smaller, and in an alloy it also counts how the atoms share the space.", "Our own script averages the atoms' charges, and gives any maximum of the density on a bond between two like atoms of a non-metal or metalloid to those atoms.", "Electrons between the atoms, as in an electride, count as an atom's unless the density has a maximum there.", "The values leave out spin–orbit coupling."], "structure": {"cell": {"a": 4.492, "c": 7.476}, "sites": [["Y", "2a", 0, 0, 0], ["Ni", "2b", "1/3", "2/3", 0.1462], ["Bi", "2b", "1/3", "2/3", 0.7606]], "relaxed_in": "r²SCAN", "starting_structure": "a calculated one from the Open Quantum Materials Database"}, "values": {"mean_charges_e": {"Y": 1.6, "Ni": -0.67, "Bi": -0.93}, "mean_basin_volumes_Å3": {"Y": 16.1, "Ni": 18.1, "Bi": 31.2}}, "ground_state": {"method": "r²SCAN", "program": "our DFT code", "energy_above_hull_meV_per_atom": 99, "magnetic_order": "none"}, "notes_on_the_results": {"notes": ["The remaining notes are on the crystal's structure and ground state.", "The crystal lies 99 meV per atom above another structure of this formula, one from the Materials Project in space group F-43m."]}, "run_times": {"this_property": ["Our DFT code, r²SCAN single point with Bader charges (6 atoms, 847 k-points): 23 s on 4 vCPUs (Intel Xeon)."]}}